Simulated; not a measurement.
{"formula": "KCaFeBr5", "space_group": "C2/c", "property": "electric field gradients and quadrupole couplings", "method": {"name": "r²SCAN+U+rVV10 (U = 2.5 eV on Fe)", "program": "dft", "known_error": "In our tests on 74 crystals, none a known magnet or with a U, 83 quadrupole couplings lay typically 10% from the measured ones, but small ones can be far off, and in four salts with nearly degenerate d orbitals Fe's Mössbauer splittings were mostly 1.6 to 3 times too large."}, "notes": ["The gradients are for atoms at rest. Vzz is the tensor's principal value of largest size. A coupling is the size of eQVzz/h, for the isotope's tabulated quadrupole moment Q (Stone, IAEA, INDC(NDS)-0833, 2021). A site's number counts its element's sites in the structure's order.", "The gradients are those of the magnetic state, whose order, uneven filling of the orbitals or slight distortion can give a site a gradient or an asymmetry that the structure's symmetry forbids. Where it makes a site's atoms differ, the largest is given. An NQR line leaves out the hyperfine field of that order, which would split it.", "The remaining notes are on the crystal's structure and ground state.", "In our tests on five chlorides and bromides, the gap in r²SCAN with a U was up to 1.5 eV too narrow.", "r²SCAN+U+rVV10 can choose the wrong magnetic order, or give one to a crystal that really has none."], "caution": "Some of these results are doubtful; see the notes after them.", "values": {"sites": {"K": {"Vzz_1e21_V_per_m2": 1.87, "asymmetry": 0.19, "isotope": "39K", "quadrupole_coupling_size_MHz": 2.73, "highest_NQR_line_MHz": 1.37}, "Ca": {"Vzz_1e21_V_per_m2": -2.38, "asymmetry": 0.25, "isotope": "43Ca", "quadrupole_coupling_size_MHz": 2.35, "highest_NQR_line_MHz": 0.5}, "Fe": {"Vzz_1e21_V_per_m2": 18.5, "asymmetry": 0.1}, "Br1": {"Vzz_1e21_V_per_m2": 6.69, "asymmetry": 0.95, "Vzz_axis": "at 25° to its shortest bond (to Ca)", "isotope": "79Br", "quadrupole_coupling_size_MHz": 49.9, "highest_NQR_line_MHz": 28.5}, "Br2": {"Vzz_1e21_V_per_m2": 16.1, "asymmetry": 0.19, "Vzz_axis": "towards a neighbouring Fe", "isotope": "79Br", "quadrupole_coupling_size_MHz": 120, "highest_NQR_line_MHz": 60.5}, "Br3": {"Vzz_1e21_V_per_m2": 16.1, "asymmetry": 0.2, "Vzz_axis": "towards a neighbouring Fe", "isotope": "79Br", "quadrupole_coupling_size_MHz": 120, "highest_NQR_line_MHz": 60.4}}}, "structure": {"cell": {"a": 9.21, "b": 12.345, "c": 10.113, "beta": 112.35}, "sites": [["K", "4e", 0, 0.3521, 0.25], ["Ca", "4a", 0, 0, 0], ["Fe", "4e", 0, 0.6816, 0.25], ["Br", "4e", 0, 0.0931, 0.25], ["Br", "8f", 0.1282, 0.2093, 0.6223], ["Br", "8f", 0.1758, 0.4333, 0.9473]], "relaxed_in": "r²SCAN+U+rVV10 (U = 2.5 eV on Fe)", "starting_structure": "a calculated one from the Alexandria database"}, "ground_state": {"method": "r²SCAN+U+rVV10", "program": "dft", "energy_above_hull_meV_per_atom": 56, "magnetic_order": "antiferromagnetic"}, "notes_on_the_results": {"notes": ["By Löwdin's projections, Br1's p orbital along the axis of Vzz holds 1.80 electrons, and the two across it 1.89 each on average; Br2's p orbital along the axis of Vzz holds 1.78 electrons, and the two across it 1.91 each on average; Br3's p orbital along the axis of Vzz holds 1.78 electrons, and the two across it 1.91 each on average. These counts move charge from anions to cations, so they compare only between sites with like neighbours, and to about 0.03 electron. In our tests an imbalance of under 0.2 electron followed the gradient poorly.", "Where the asymmetry is near 1, Vzz's sign and axis say little.", "The remaining notes are on the crystal's structure and ground state.", "The electrons with a U may settle in several states, and this is the lowest that a search found in this cell."]}, "run_times": {"this_property": ["r²SCAN+U+rVV10 single point with electric field gradients (32 atoms, 48 k-points, spin-polarised): 91 s on 16 vCPUs (Intel Xeon).", "r²SCAN+U+rVV10 single point (32 atoms, 48 k-points, spin-polarised): 93 s on 16 vCPUs (Intel Xeon).", "Together these used 49 vCPU-minutes."]}}